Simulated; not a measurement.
{"formula": "PtS2O6F2", "space_group": "P-3", "property": "band gap", "method": {"name": "HSE06, without phonons or spin–orbit coupling", "program": "dft", "known_error": "In our one test on a magnet of a 4d or 5d metal HSE06's gap was about 2 eV wider than the measured one, and in 44 magnetic insulators of 3d metals it missed by 0.7 eV on average."}, "notes": ["The least direct gap is taken within one spin.", "HSE06's band edges were sought on its k-mesh, at points where the ground state's bands lie at or near their edges, and where its own levels pointed to a narrower gap. So a place that symmetry doesn't fix is usually taken from those bands, and is only rough.", "Excitations within a partly filled d shell can absorb light far below this gap.", "Spin–orbit coupling, which is left out, may change this gap.", "Coordinates of k are in the reciprocal axes of the conventional cell.", "The remaining notes are on the crystal's structure and ground state.", "The magnetic orders were compared without spin–orbit coupling, which is strong on Pt, and can change which is lowest.", "r²SCAN+rVV10 can choose the wrong magnetic order, or give one to a crystal that really has none."], "caution": "The crystal's structure or ground state is in some doubt; see the notes after the results.", "structure": {"cell": {"a": 4.989, "c": 6.981}, "sites": [["Pt", "1a", 0, 0, 0], ["S", "2d", "1/3", "2/3", 0.24], ["O", "6g", 0.0506, 0.3833, 0.1914], ["F", "2d", "1/3", "2/3", 0.4634]], "relaxed_in": "r²SCAN+rVV10", "starting_structure": "a calculated one from the Alexandria database"}, "values": {"band_gap_eV": 3.36, "gap_type": "between opposite spins", "valence_top_at": "M", "conduction_bottom_at": "near k = (0.33, −0.15, 0.35)", "least_direct_gap_eV": 4.26, "least_direct_gap_at": "near k = (0.36, −0.19, 0.36)", "band_gap_with_spin_orbit_eV": null}, "ground_state": {"method": "r²SCAN+rVV10", "program": "dft", "energy_above_hull_meV_per_atom": 79, "band_gap_eV": 1.96, "band_gap_with_spin_orbit_eV": 1.81, "magnetic_order": "ferromagnetic", "kind_of_order_is_decided_in_this_method": false}, "notes_on_the_results": {"notes": ["The valence top is in the majority spin, and the conduction bottom in the other.", "HSE06 with spin–orbit coupling isn't set up here for magnets. The change that the coupling makes in r²SCAN+rVV10 would leave a gap of 3.21 eV, but what it does to this partly filled shell there needn't hold in HSE06.", "The remaining notes are on the crystal's structure and ground state.", "The magnetic order is undecided, since the lowest states are too close to rank with confidence."]}, "run_times": {"this_property": ["HSE06 single point with band energies (11 atoms, 48 k-points, bands at 4 k-points, spin-polarised): 30 s on 16 vCPUs (AMD EPYC)."]}}